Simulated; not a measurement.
{"formula": "FeCoNiIr", "space_group": "Pmmm", "property": "magnetic ground state among collinear orders", "method": {"name": "r²SCAN", "program": "dft", "known_error": "On metals of V to Ni other than oxides and halides in our tests, it told rightly whether a magnet has a net moment or is an antiferromagnet in 82 of 96, made strong magnets' net moments 14% too large on average, and gave moments to 13 of 22 that have no magnetic order. Its competing phases and elements may have used any of our builds. Put on one zero, their energies agreed within 0.13 meV per atom in nine of ten, but about one magnetic run in fifty ended in another state."}, "notes": ["The moments are spins alone, and a site's is that within a sphere whose radius is about 0.4 of its atom's shortest bond.", "The values with spin–orbit coupling rest on a further run, with no atom moved and the spins started along c. All the others leave it out.", "Moments that are too large can reverse the polarisation's sign, as they do in iron.", "r²SCAN puts the magnetic metals Cr, Fe and Co too low in energy beside many of their compounds, so one that has been made can seem unstable, most of all where that element is among its competing phases.", "In our tests r²SCAN made most magnetic metals' net moments too large, a few by over half. A weak moment can be several times too large, and even a large one may not be real."], "caution": "Some of these results are doubtful; see the notes after them.", "values": {"magnetic_order": "ferromagnetic", "kind_of_order_is_decided_in_this_method": true, "net_moment_μB_per_formula_unit": 6.27, "magnetisation_T": 1.51, "site_moments_μB": {"Fe": 3.16, "Co": 2.0, "Ni": 0.71, "Ir": 0.65}, "spin_polarisation_at_fermi_level_percent": -33, "with_spin_orbit": {"sizes_of_spin_moments_μB": {"Fe": 3.15, "Co": 1.99, "Ni": 0.69, "Ir": 0.62}, "net_spin_moment_μB_per_formula_unit": 6.19}, "without_it_on_the_same_k_points": {"sizes_of_spin_moments_μB": {"Fe": 3.16, "Co": 2.01, "Ni": 0.71, "Ir": 0.65}, "net_spin_moment_μB_per_formula_unit": 6.27}, "list_of_orders": [{"order": "parallel spins", "energy_meV_per_magnetic_atom": 0}, {"order": "spins opposed in none of the Co–Fe pairs at 2.57 Å, none of the Fe–Fe pairs at 3.56 Å and half at 3.66 Å", "energy_meV_per_magnetic_atom": 22}, {"order": "spins opposed in none of the Co–Fe pairs at 2.57 Å, none of the Fe–Fe pairs at 3.56 Å and all at 3.66 Å", "energy_meV_per_magnetic_atom": 42}, {"order": "spins opposed in all of the Co–Fe pairs at 2.57 Å, none of the Fe–Fe pairs at 3.56 Å and all at 3.66 Å", "energy_meV_per_magnetic_atom": 134}, {"order": "Co opposed to Fe (spins opposed in all of the Co–Fe pairs at 2.57 Å, none of the Fe–Fe pairs at 3.56 Å and none at 3.66 Å) (1.5 μB on Co)", "energy_meV_per_magnetic_atom": 220}]}, "structure": {"cell": {"a": 3.565, "b": 3.703, "c": 3.661}, "sites": [["Fe", "1a", 0, 0, 0], ["Co", "1f", 0.5, 0.5, 0], ["Ni", "1d", 0.5, 0, 0.5], ["Ir", "1g", 0, 0.5, 0.5]], "relaxed_in": "r²SCAN", "starting_structure": "a calculated one from the Alexandria database"}, "ground_state": {"method": "r²SCAN", "program": "dft", "energy_above_hull_meV_per_atom": 45}, "notes_on_the_results": {"notes": ["By their coarse meshes of k-points, the list's energies can be several meV off.", "The polarisation is averaged over about 0.1 eV, and is negative since it favours the minority spin.", "This is the lowest state found from 13 collinear starts. The list's distances and energies, per Fe or Co or Ni atom, are from rougher runs with fewer k-points, on the structure relaxed from parallel spins. With the two compared states relaxed and with the full k-points, the best other state of short period (spins opposed in none of the Co–Fe pairs at 2.57 Å, none of Fe–Fe at 3.56 Å and all at 3.66 Å) lies 36 meV per Fe or Co or Ni atom higher. An order that turns over less often, as with two layers up and two down, or unevenly, as with one spin in four, lies closer to parallel spins, at +20 meV per Fe or Co or Ni atom with the full k-points, but isn't counted as the best other state. The list leaves out further states, from +75 up."]}}